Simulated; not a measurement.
{"material": "RhTe on ZnSe(001)", "family": "metallic compounds on III–V and II–VI semiconductors", "design": {"semiconductor": "ZnSe", "face": "(001)", "contact": "RhTe"}, "name": "RhTe on ZnSe(001)", "semiconductor": "ZnSe", "semiconductor_face": "(001)", "contact": "RhTe", "contact_structure": "relaxed from COD 4124647", "contact_space_group": "P6_3/mmc", "spin": "none, so any magnetic order is left out", "terminating_element": null, "segregated_element": null, "method": "Periodic cells of alternating semiconductor and contact, each with two interfaces and its own orientation of the contact, which takes the strain. The learned potential PET-MAD chose each cell's endings and arrangement. Our DFT code then relaxed all but the semiconductor's middle in r²SCAN (PAW, 480 eV). A barrier joins r²SCAN's Fermi level to the bulk's HSE06 band edges through the electrostatic potential in that middle, with spin–orbit coupling in the valence edge. It and the interface energy are means of the cell's two interfaces. The interface energy is against the bulk semiconductor and the strained contact, whose strain energy is the learned potential's, at the chemical potentials given, which are in the middle of any range that is left free, and against the pure element for any added atoms. That with no reservoir has each cell at the potentials that favour it least, of those that the two crystals allow. A relaxation has settled once its forces are under 0.12 eV/Å and the next step promises under 0.03 eV, or once they are under 0.35 eV/Å and two steps have gained under 0.03 eV.", "check_against_measurements": {"summary": "This method failed its comparison with measurements on such contacts. Against 47 published barriers of cleanly laid contacts on III–V crystals, nearly all pure metals and two on an antimony-covered face, it was 0.30 eV off (root mean square), and 0.19 eV too low on average. The difference between two contacts on one crystal was 0.22 eV off, which is worse than the 0.17 eV of predicting none, though the difference between two semiconductors under one metal did beat that. These compounds, the ordered alloys and interface energies are unchecked. So these values are this method's, and aren't known to be a real contact's.", "properties": {}}, "notes": ["every interface is clean and at 0 K; the search lets the outer 3 to 4 Å of each crystal mix, which for a reactive metal can take up most or all of the contact, as that may be only 11 Å thick", "the search is short and can miss the lowest arrangement, and the barriers have no image lowering or band bending", "the k-mesh is shifted to leave out the zone's centre, so states at a band's very edge aren't sampled; a negative barrier means that the Fermi level lies in the band, and its size is rough", "VASP supplied the band edges' small steps from the k-mesh to the true extrema, and the spin–orbit shift", "the comparison with measurements above has no II–VI crystal; in a separate one, electron barriers on ZnS, ZnTe and CdTe were nearly 0.4 eV too low"], "electron_barrier_eV": 1.79, "hole_barrier_eV": 0.5, "hse06_band_gap_eV": 2.29, "interface_energy_J_per_m2": 0.68, "interface_energy_with_no_reservoir_J_per_m2": 0.92, "values_are": "means over the cells", "cells_without_a_result": 0, "barrier_standard_error_eV": 0.07, "barrier_standard_error_is": "from the 0.14 eV by which such a contact's cells usually scatter", "chemical_potentials_against_the_elements_eV": {"Zn": -0.85, "Se": -0.85, "Rh": -0.34, "Te": -0.34}, "cells": [{"contact_face": "(10-10)", "contact_strains_percent": [5.4, -0.4], "area_angstrom2": 96.3, "formula": "Rh25Se48Te32Zn48", "electron_barrier_eV": 1.75, "hole_barrier_eV": 0.54, "interface_energy_J_per_m2": 0.59, "rough_electron_barriers_at_the_semiconductors_upper_and_lower_faces_from_the_field_in_its_middle_eV": [1.65, 1.84], "k_mesh": [4, 2, 1], "largest_force_eV_per_angstrom": 0.06, "relaxation_settled": true, "thickest_mixed_layer_angstrom": 0.0, "contact_atoms": 57, "contact_atoms_over_3.6_angstrom_from_the_semiconductors": 46, "structure_from_the_learned_potential": {"lattice_angstrom": [[8.015, 0.0, 0.0], [0.0, 12.022, 0.0], [-4.04, -2.937, 36.642]], "species": ["Rh", "Rh", "Rh", "Rh", "Rh", "Rh", "Rh", "Rh", "Te", "Te", "Te", "Te", "Te", "Te", "Te", "Te", "Rh", "Zn", "Zn", "Zn", "Se", "Se", "Se", "Se", "Se", "Se", "Zn", "Zn", "Zn", "Zn", "Zn", "Zn", "Se", "Se", "Se", "Se", "Se", "Se", "Zn", "Zn", "Zn", "Zn", "Zn", "Zn", "Se", "Se", "Se", "Se", "Se", "Se", "Zn", "Zn", "Zn", "Zn", "Zn", "Zn", "Se", "Se", "Se", "Se", "Se", "Se", "Zn", "Zn", "Zn", "Zn", "Zn", "Zn", "Se", "Se", "Se", "Se", "Se", "Se", "Zn", "Zn", "Zn", "Zn", "Zn", "Zn", "Se", "Se", "Se", "Se", "Se", "Se", "Zn", "Zn", "Zn", "Zn", "Zn", "Zn", "Se", "Se", "Se", "Se", "Se", "Se", "Zn", "Zn", "Zn", "Zn", "Zn", "Zn", "Se", "Se", "Se", "Se", "Se", "Se", "Zn", "Zn", "Zn", "Te", "Te", "Te", "Te", "Te", "Te", "Te", "Te", "Rh", "Rh", "Rh", "Rh", "Rh", "Rh", "Rh", "Rh", "Te", "Te", "Te", "Te", "Te", "Te", "Te", "Te", "Rh", "Rh", "Rh", "Rh", "Rh", "Rh", "Rh", "Rh", "Te", "Te", "Te", "Te", "Te", "Te", "Te", "Te"], "cartesian_positions_angstrom": [[3.963, 9.958, -13.687], [0.026, 9.961, -13.693], [3.991, 0.869, -13.495], [0.015, 0.868, -13.495], [4.042, 4.073, -13.302], [7.969, 4.072, -13.298], [4.084, 7.006, -13.285], [7.938, 7.01, -13.28], [6.006, 11.369, -12.49], [1.999, 11.421, -12.46], [1.997, 5.565, -12.196], [6.008, 5.536, -12.141], [4.022, 2.333, -11.341], [8.001, 2.331, -11.34], [4.003, 8.764, -11.358], [8.015, 8.772, -11.359], [6.005, 9.924, -10.271], [2.005, 1.991, -9.68], [2.002, 5.966, -9.523], [6.01, 2.052, -9.602], [2.006, 11.892, -8.619], [6.013, 11.887, -8.564], [6.012, 4.156, -8.499], [6.013, 8.045, -8.598], [2.003, 8.073, -8.529], [2.007, 3.958, -8.284], [0.074, -0.035, -7.147], [3.938, -0.034, -7.144], [4.044, 8.043, -7.155], [7.98, 8.043, -7.151], [7.888, 4.006, -6.986], [4.139, 4.007, -6.985], [4.015, 1.957, -5.661], [4.017, 6.053, -5.652], [4.002, 10.019, -5.668], [-0.008, 1.956, -5.662], [-0.011, 6.053, -5.652], [0.005, 10.02, -5.667], [6.011, 10.018, -4.25], [6.011, 2.004, -4.25], [6.011, 6.011, -4.25], [2.004, 10.018, -4.25], [2.004, 2.004, -4.25], [2.004, 6.011, -4.25], [6.011, 12.022, -2.834], [6.011, 4.007, -2.834], [6.011, 8.014, -2.834], [2.004, 12.022, -2.834], [2.004, 4.007, -2.834], [2.004, 8.014, -2.834], [0.0, 8.014, -1.417], [0.0, 0.0, -1.417], [0.0, 4.007, -1.417], [4.007, 8.014, -1.417], [4.007, 0.0, -1.417], [4.007, 4.007, -1.417], [0.0, 10.018, 0.0], [0.0, 2.004, 0.0], [0.0, 6.011, 0.0], [4.007, 10.018, 0.0], [4.007, 2.004, 0.0], [4.007, 6.011, 0.0], [2.004, 6.011, 1.417], [2.004, 10.018, 1.417], [2.004, 2.004, 1.417], [6.011, 6.011, 1.417], [6.011, 10.018, 1.417], [6.011, 2.004, 1.417], [2.004, 8.014, 2.834], [2.004, 12.022, 2.834], [2.004, 4.007, 2.834], [6.011, 8.014, 2.834], [6.011, 12.022, 2.834], [6.011, 4.007, 2.834], [4.007, 4.007, 4.25], [4.007, 8.014, 4.25], [4.007, 0.0, 4.25], [0.0, 4.007, 4.25], [0.0, 8.014, 4.25], [0.0, 0.0, 4.25], [4.008, 6.02, 5.669], [4.004, 10.002, 5.659], [4.003, 2.01, 5.656], [-0.006, 6.02, 5.67], [-0.0, 10.002, 5.66], [0.001, 2.01, 5.656], [6.009, 2.039, 7.075], [2.002, 2.025, 7.086], [2.002, 9.972, 7.092], [6.008, 9.942, 7.084], [2.002, 6.04, 7.1], [6.008, 6.05, 7.113], [6.007, 11.997, 8.392], [6.007, 4.037, 8.496], [2.005, 12.004, 8.439], [2.002, 4.036, 8.492], [1.996, 8.007, 8.568], [6.0, 8.008, 8.601], [7.982, 11.977, 9.816], [4.039, 11.977, 9.823], [4.003, 4.066, 9.934], [8.017, 4.065, 9.93], [3.967, 7.999, 10.064], [0.021, 8.001, 10.058], [3.91, 1.957, 11.188], [0.107, 1.955, 11.179], [7.861, 10.099, 11.385], [4.134, 10.098, 11.392], [7.857, 5.972, 11.492], [4.135, 5.97, 11.501], [6.016, 2.128, 12.289], [1.987, 10.467, 12.249], [1.986, 5.81, 12.411], [0.057, 2.618, 14.26], [3.875, 2.618, 14.269], [7.49, 8.361, 14.266], [4.455, 8.361, 14.27], [1.97, 11.348, 15.013], [1.969, 5.56, 15.257], [5.975, 11.575, 15.048], [5.973, 5.365, 15.272], [7.9, 10.023, 16.174], [4.048, 10.022, 16.179], [7.91, 6.933, 16.371], [4.033, 6.935, 16.376], [-0.039, 0.923, 16.202], [3.964, 0.92, 16.202], [-0.061, 4.005, 16.461], [3.977, 4.009, 16.466], [1.963, 2.434, 17.485], [1.966, 8.514, 17.396], [5.971, 2.427, 17.449], [5.975, 8.523, 17.483], [-0.038, 5.524, 18.744], [-0.031, 11.554, 18.561], [3.975, 5.525, 18.748], [3.968, 11.556, 18.563], [5.974, 1.008, 19.769], [5.971, 7.032, 19.881], [1.965, 0.992, 19.779], [1.966, 7.06, 19.778], [5.977, 3.991, 19.846], [5.978, 10.07, 19.675], [1.968, 4.008, 19.836], [1.97, 10.036, 19.587], [-0.034, 2.468, 20.946], [-0.026, 8.666, 20.782], [3.967, 2.47, 20.946], [3.964, 8.669, 20.782], [5.975, 5.422, 22.055], [5.977, 11.536, 22.072], [1.968, 5.429, 22.049], [1.967, 11.699, 22.119]]}, "structure_relaxed_in_r2scan": {"lattice_angstrom": [[8.015, 0.0, 0.0], [0.0, 12.022, 0.0], [-4.043, -3.006, 36.699]], "species": ["Rh", "Rh", "Rh", "Rh", "Rh", "Rh", "Rh", "Rh", "Te", "Te", "Te", "Te", "Te", "Te", "Te", "Te", "Rh", "Zn", "Zn", "Zn", "Se", "Se", "Se", "Se", "Se", "Se", "Zn", "Zn", "Zn", "Zn", "Zn", "Zn", "Se", "Se", "Se", "Se", "Se", "Se", "Zn", "Zn", "Zn", "Zn", "Zn", "Zn", "Se", "Se", "Se", "Se", "Se", "Se", "Zn", "Zn", "Zn", "Zn", "Zn", "Zn", "Se", "Se", "Se", "Se", "Se", "Se", "Zn", "Zn", "Zn", "Zn", "Zn", "Zn", "Se", "Se", "Se", "Se", "Se", "Se", "Zn", "Zn", "Zn", "Zn", "Zn", "Zn", "Se", "Se", "Se", "Se", "Se", "Se", "Zn", "Zn", "Zn", "Zn", "Zn", "Zn", "Se", "Se", "Se", "Se", "Se", "Se", "Zn", "Zn", "Zn", "Zn", "Zn", "Zn", "Se", "Se", "Se", "Se", "Se", "Se", "Zn", "Zn", "Zn", "Te", "Te", "Te", "Te", "Te", "Te", "Te", "Te", "Rh", "Rh", "Rh", "Rh", "Rh", "Rh", "Rh", "Rh", "Te", "Te", "Te", "Te", "Te", "Te", "Te", "Te", "Rh", "Rh", "Rh", "Rh", "Rh", "Rh", "Rh", "Rh", "Te", "Te", "Te", "Te", "Te", "Te", "Te", "Te"], "cartesian_positions_angstrom": [[3.985, 10.012, -13.614], [0.016, 10.013, -13.615], [3.972, 0.894, -13.518], [0.032, 0.894, -13.517], [4.045, 4.065, -13.371], [7.972, 4.064, -13.37], [4.124, 7.016, -13.343], [7.893, 7.016, -13.342], [6.009, 11.427, -12.442], [2.002, 11.462, -12.413], [2.001, 5.576, -12.241], [6.009, 5.52, -12.176], [4.02, 2.363, -11.343], [8.0, 2.363, -11.342], [4.074, 8.711, -11.349], [7.944, 8.713, -11.349], [6.009, 9.929, -10.23], [2.003, 1.992, -9.673], [2.002, 5.962, -9.51], [6.01, 2.033, -9.588], [2.004, 11.886, -8.621], [6.011, 11.876, -8.55], [6.011, 4.154, -8.503], [6.01, 8.02, -8.582], [2.002, 8.079, -8.531], [2.004, 3.959, -8.278], [0.083, -0.034, -7.132], [3.924, -0.034, -7.132], [4.034, 8.047, -7.132], [7.986, 8.047, -7.131], [7.878, 4.007, -6.982], [4.143, 4.008, -6.982], [4.016, 1.959, -5.666], [4.018, 6.052, -5.655], [4.001, 10.021, -5.666], [-0.009, 1.959, -5.666], [-0.011, 6.052, -5.655], [0.006, 10.021, -5.666], [6.011, 10.018, -4.25], [6.011, 2.004, -4.25], [6.011, 6.011, -4.25], [2.004, 10.018, -4.25], [2.004, 2.004, -4.25], [2.004, 6.011, -4.25], [6.011, 12.022, -2.834], [6.011, 4.007, -2.834], [6.011, 8.014, -2.834], [2.004, 12.022, -2.834], [2.004, 4.007, -2.834], [2.004, 8.014, -2.834], [0.0, 8.014, -1.417], [0.0, 0.0, -1.417], [0.0, 4.007, -1.417], [4.007, 8.014, -1.417], [4.007, 0.0, -1.417], [4.007, 4.007, -1.417], [0.0, 10.018, 0.0], [0.0, 2.004, 0.0], [0.0, 6.011, 0.0], [4.007, 10.018, 0.0], [4.007, 2.004, 0.0], [4.007, 6.011, 0.0], [2.004, 6.011, 1.417], [2.004, 10.018, 1.417], [2.004, 2.004, 1.417], [6.011, 6.011, 1.417], [6.011, 10.018, 1.417], [6.011, 2.004, 1.417], [2.004, 8.014, 2.834], [2.004, 12.022, 2.834], [2.004, 4.007, 2.834], [6.011, 8.014, 2.834], [6.011, 12.022, 2.834], [6.011, 4.007, 2.834], [4.007, 4.007, 4.25], [4.007, 8.014, 4.25], [4.007, 0.0, 4.25], [0.0, 4.007, 4.25], [0.0, 8.014, 4.25], [0.0, 0.0, 4.25], [4.001, 6.018, 5.668], [3.997, 10.001, 5.661], [3.995, 2.012, 5.656], [0.001, 6.018, 5.669], [0.006, 10.001, 5.662], [0.009, 2.012, 5.657], [6.009, 2.057, 7.038], [2.002, 2.03, 7.082], [2.002, 9.965, 7.081], [6.008, 9.943, 7.05], [2.001, 6.026, 7.088], [6.008, 6.023, 7.073], [6.009, 12.012, 8.343], [6.006, 4.031, 8.484], [2.003, 11.999, 8.438], [2.001, 4.032, 8.502], [1.997, 7.998, 8.567], [6.003, 7.988, 8.535], [7.953, 12.024, 9.766], [4.066, 12.025, 9.769], [4.011, 4.052, 9.915], [8.002, 4.05, 9.912], [4.014, 7.956, 9.995], [-0.022, 7.956, 9.993], [3.897, 1.954, 11.201], [0.117, 1.952, 11.193], [7.778, 10.087, 11.32], [4.234, 10.088, 11.322], [7.824, 5.968, 11.478], [4.172, 5.97, 11.484], [6.014, 2.105, 12.27], [1.998, 10.268, 11.589], [1.989, 5.815, 12.248], [0.042, 2.577, 14.346], [3.883, 2.58, 14.349], [7.468, 8.448, 14.34], [4.469, 8.448, 14.344], [1.965, 11.436, 15.18], [1.967, 5.592, 15.253], [5.971, 11.62, 15.175], [5.971, 5.394, 15.276], [7.884, 10.068, 16.316], [4.059, 10.07, 16.318], [7.893, 6.965, 16.403], [4.052, 6.964, 16.407], [-0.01, 0.933, 16.366], [3.93, 0.934, 16.364], [-0.054, 4.047, 16.488], [3.973, 4.047, 16.489], [1.963, 2.49, 17.56], [1.966, 8.518, 17.469], [5.97, 2.518, 17.547], [5.973, 8.495, 17.573], [-0.027, 5.501, 18.766], [-0.029, 11.548, 18.669], [3.957, 5.502, 18.768], [3.959, 11.549, 18.67], [5.972, 1.006, 19.832], [5.972, 7.003, 19.88], [1.965, 0.996, 19.851], [1.966, 7.051, 19.784], [5.972, 3.973, 19.875], [5.973, 10.07, 19.779], [1.965, 3.996, 19.908], [1.966, 10.042, 19.71], [-0.032, 2.472, 21.008], [-0.042, 8.58, 20.85], [3.962, 2.472, 21.008], [3.973, 8.58, 20.85], [5.972, 5.464, 22.1], [5.973, 11.501, 22.129], [1.965, 5.466, 22.104], [1.965, 11.588, 22.138]]}}, {"contact_face": "(10-10)", "contact_strains_percent": [-0.7, -6.1], "area_angstrom2": 64.2, "formula": "Rh18Se32Te24Zn32", "electron_barrier_eV": 1.74, "hole_barrier_eV": 0.55, "interface_energy_J_per_m2": 0.57, "k_mesh": [6, 2, 1], "largest_force_eV_per_angstrom": 0.103, "relaxation_settled": true, "thickest_mixed_layer_angstrom": 0.0, "contact_atoms": 42, "contact_atoms_over_3.6_angstrom_from_the_semiconductors": 37, "structure_from_the_learned_potential": {"lattice_angstrom": [[4.007, 4.007, 0.0], [-8.015, 8.015, 0.0], [0.484, -4.097, 37.954]], "species": ["Rh", "Rh", "Rh", "Rh", "Rh", "Rh", "Te", "Te", "Te", "Te", "Te", "Te", "Zn", "Zn", "Se", "Se", "Se", "Se", "Zn", "Zn", "Zn", "Zn", "Se", "Se", "Se", "Se", "Zn", "Zn", "Zn", "Zn", "Se", "Se", "Se", "Se", "Zn", "Zn", "Zn", "Zn", "Se", "Se", "Se", "Se", "Zn", "Zn", "Zn", "Zn", "Se", "Se", "Se", "Se", "Zn", "Zn", "Zn", "Zn", "Se", "Se", "Se", "Se", "Zn", "Zn", "Zn", "Zn", "Se", "Se", "Se", "Se", "Zn", "Zn", "Zn", "Zn", "Se", "Se", "Se", "Se", "Zn", "Zn", "Te", "Te", "Te", "Te", "Te", "Te", "Rh", "Rh", "Rh", "Rh", "Rh", "Rh", "Te", "Te", "Te", "Te", "Te", "Te", "Rh", "Rh", "Rh", "Rh", "Rh", "Rh", "Te", "Te", "Te", "Te", "Te", "Te"], "cartesian_positions_angstrom": [[-2.782, 8.488, -16.844], [2.57, 3.134, -16.82], [-2.161, 3.733, -16.778], [-4.808, 6.434, -16.812], [-0.113, 5.783, -16.744], [0.527, 1.107, -16.785], [-3.121, 10.806, -15.571], [-0.49, 8.133, -15.494], [2.211, 5.437, -15.466], [-4.001, 7.702, -14.686], [1.828, 1.873, -14.651], [-1.368, 4.928, -14.552], [-0.166, 4.044, -12.24], [-3.973, 7.984, -11.622], [-0.021, 1.865, -11.432], [-3.995, 10.231, -11.38], [0.012, 6.211, -11.375], [-4.0, 5.747, -11.317], [1.958, 2.057, -9.981], [2.007, 6.007, -9.968], [-1.951, 5.972, -9.92], [-2.004, 10.014, -9.892], [-6.009, 8.049, -8.518], [1.998, 4.019, -8.507], [-1.983, 3.982, -8.482], [-2.018, 7.995, -8.482], [-8.014, 8.017, -7.106], [-4.0, 4.007, -7.094], [-4.021, 8.019, -7.082], [0.012, 4.005, -7.08], [0.002, 1.997, -5.664], [0.0, 6.012, -5.662], [-4.011, 6.009, -5.666], [-4.007, 10.026, -5.668], [-6.011, 6.011, -4.25], [2.004, 2.004, -4.25], [-2.004, 2.004, -4.25], [-2.004, 6.011, -4.25], [-6.011, 8.014, -2.834], [2.004, 4.007, -2.834], [-2.004, 4.007, -2.834], [-2.004, 8.014, -2.834], [0.0, 8.014, -1.417], [-4.007, 8.014, -1.417], [4.007, 4.007, -1.417], [0.0, 4.007, -1.417], [-4.007, 6.011, 0.0], [-4.007, 10.018, 0.0], [0.0, 2.004, 0.0], [0.0, 6.011, 0.0], [-2.004, 2.004, 1.417], [-2.004, 6.011, 1.417], [-2.004, 10.018, 1.417], [2.004, 2.004, 1.417], [-2.004, 4.007, 2.834], [-2.004, 8.014, 2.834], [-6.011, 8.014, 2.834], [2.004, 4.007, 2.834], [4.007, 4.007, 4.25], [0.0, 4.007, 4.25], [0.0, 8.014, 4.25], [-4.007, 8.014, 4.25], [-0.026, 2.011, 5.654], [0.017, 6.002, 5.656], [-3.973, 6.014, 5.663], [-4.049, 10.015, 5.664], [-2.006, 10.017, 7.037], [2.001, 6.014, 7.128], [-1.948, 5.944, 7.128], [1.937, 2.063, 7.125], [-1.765, 8.02, 8.492], [-6.255, 8.007, 8.497], [-2.154, 3.972, 8.583], [2.132, 4.04, 8.573], [-4.01, 8.014, 8.777], [-0.007, 4.027, 9.588], [-1.367, 5.578, 11.646], [1.455, 2.468, 11.658], [-3.999, 8.057, 11.756], [-1.968, 2.022, 12.519], [-4.63, 4.718, 12.565], [-3.322, 11.353, 12.568], [-2.285, 4.349, 13.789], [2.351, 3.705, 13.801], [0.322, 1.646, 13.873], [-5.019, 7.023, 13.893], [-0.251, 6.405, 13.875], [-2.938, 9.049, 13.897], [-5.318, 9.39, 15.164], [0.03, 4.027, 15.126], [-2.633, 6.68, 15.145], [-0.653, 0.68, 16.226], [-3.285, 3.36, 16.23], [-5.982, 6.035, 16.256], [-0.959, 3.01, 17.506], [-3.635, 5.695, 17.488], [-6.332, 8.372, 17.518], [1.038, 5.014, 17.506], [-1.635, 7.69, 17.504], [-4.325, 10.382, 17.512], [1.356, 2.676, 18.807], [-1.289, 5.355, 18.763], [-3.987, 8.047, 18.769], [-1.96, 2.007, 19.87], [-4.659, 4.7, 19.815], [-7.333, 7.38, 19.893]]}, "structure_relaxed_in_r2scan": {"lattice_angstrom": [[4.007, 4.007, 0.0], [-8.015, 8.015, 0.0], [0.483, -4.096, 37.937]], "species": ["Rh", "Rh", "Rh", "Rh", "Rh", "Rh", "Te", "Te", "Te", "Te", "Te", "Te", "Zn", "Zn", "Se", "Se", "Se", "Se", "Zn", "Zn", "Zn", "Zn", "Se", "Se", "Se", "Se", "Zn", "Zn", "Zn", "Zn", "Se", "Se", "Se", "Se", "Zn", "Zn", "Zn", "Zn", "Se", "Se", "Se", "Se", "Zn", "Zn", "Zn", "Zn", "Se", "Se", "Se", "Se", "Zn", "Zn", "Zn", "Zn", "Se", "Se", "Se", "Se", "Zn", "Zn", "Zn", "Zn", "Se", "Se", "Se", "Se", "Zn", "Zn", "Zn", "Zn", "Se", "Se", "Se", "Se", "Zn", "Zn", "Te", "Te", "Te", "Te", "Te", "Te", "Rh", "Rh", "Rh", "Rh", "Rh", "Rh", "Te", "Te", "Te", "Te", "Te", "Te", "Rh", "Rh", "Rh", "Rh", "Rh", "Rh", "Te", "Te", "Te", "Te", "Te", "Te"], "cartesian_positions_angstrom": [[-2.756, 8.509, -16.876], [2.604, 3.118, -16.82], [-2.175, 3.726, -16.812], [-4.814, 6.414, -16.856], [-0.12, 5.786, -16.735], [0.545, 1.095, -16.761], [-3.106, 10.803, -15.509], [-0.476, 8.125, -15.48], [2.213, 5.424, -15.453], [-3.938, 7.626, -14.717], [1.86, 1.865, -14.666], [-1.361, 4.906, -14.608], [-0.147, 4.044, -12.112], [-3.981, 8.002, -11.524], [-0.031, 1.844, -11.432], [-4.004, 10.253, -11.379], [0.002, 6.233, -11.388], [-4.02, 5.755, -11.326], [1.953, 2.06, -9.968], [1.996, 6.01, -9.951], [-1.974, 5.979, -9.916], [-2.015, 10.025, -9.88], [-6.011, 8.055, -8.513], [1.986, 4.023, -8.504], [-1.989, 3.99, -8.49], [-2.026, 8.0, -8.488], [-8.024, 8.021, -7.101], [-4.005, 4.009, -7.093], [-4.024, 8.021, -7.071], [0.002, 4.008, -7.07], [0.001, 2.0, -5.665], [-0.001, 6.017, -5.666], [-4.011, 6.01, -5.669], [-4.007, 10.03, -5.67], [-6.011, 6.011, -4.25], [2.004, 2.004, -4.25], [-2.004, 2.004, -4.25], [-2.004, 6.011, -4.25], [-6.011, 8.014, -2.834], [2.004, 4.007, -2.834], [-2.004, 4.007, -2.834], [-2.004, 8.014, -2.834], [0.0, 8.014, -1.417], [-4.007, 8.014, -1.417], [4.007, 4.007, -1.417], [0.0, 4.007, -1.417], [-4.007, 6.011, 0.0], [-4.007, 10.018, 0.0], [0.0, 2.004, 0.0], [0.0, 6.011, 0.0], [-2.004, 2.004, 1.417], [-2.004, 6.011, 1.417], [-2.004, 10.018, 1.417], [2.004, 2.004, 1.417], [-2.004, 4.007, 2.834], [-2.004, 8.014, 2.834], [-6.011, 8.014, 2.834], [2.004, 4.007, 2.834], [4.007, 4.007, 4.25], [0.0, 4.007, 4.25], [0.0, 8.014, 4.25], [-4.007, 8.014, 4.25], [-0.016, 2.015, 5.662], [0.015, 6.001, 5.661], [-3.976, 6.018, 5.662], [-4.043, 10.013, 5.664], [-2.006, 10.019, 7.032], [2.004, 6.013, 7.113], [-1.959, 5.971, 7.114], [1.953, 2.049, 7.119], [-1.758, 8.031, 8.501], [-6.257, 8.001, 8.505], [-2.189, 3.984, 8.578], [2.177, 4.037, 8.582], [-4.007, 8.01, 8.713], [-0.007, 4.041, 9.374], [-1.278, 5.594, 11.679], [1.389, 2.433, 11.712], [-4.023, 8.067, 11.779], [-1.96, 2.022, 12.506], [-4.607, 4.728, 12.546], [-3.346, 11.33, 12.544], [-2.256, 4.366, 13.735], [2.331, 3.694, 13.767], [0.351, 1.59, 13.957], [-5.065, 7.054, 13.921], [-0.258, 6.434, 13.934], [-2.899, 9.017, 13.91], [-5.292, 9.406, 15.171], [0.03, 4.013, 15.126], [-2.648, 6.659, 15.137], [-0.649, 0.677, 16.245], [-3.295, 3.352, 16.245], [-5.979, 6.029, 16.24], [-0.958, 3.027, 17.518], [-3.624, 5.701, 17.473], [-6.315, 8.365, 17.548], [1.03, 4.992, 17.494], [-1.652, 7.686, 17.515], [-4.319, 10.383, 17.516], [1.352, 2.664, 18.799], [-1.285, 5.362, 18.762], [-3.977, 8.045, 18.774], [-1.964, 2.009, 19.85], [-4.644, 4.696, 19.803], [-7.326, 7.362, 19.889]]}}, {"contact_face": "(10-10)", "contact_strains_percent": [5.7, -0.7], "area_angstrom2": 96.3, "formula": "Rh24Se48Te32Zn50", "electron_barrier_eV": 1.77, "hole_barrier_eV": 0.52, "interface_energy_J_per_m2": 0.79, "rough_electron_barriers_at_the_semiconductors_upper_and_lower_faces_from_the_field_in_its_middle_eV": [1.94, 1.6], "k_mesh": [6, 2, 1], "largest_force_eV_per_angstrom": 0.105, "relaxation_settled": true, "thickest_mixed_layer_angstrom": 0.0, "contact_atoms": 56, "contact_atoms_over_3.6_angstrom_from_the_semiconductors": 43, "structure_from_the_learned_potential": {"lattice_angstrom": [[4.007, 4.007, 0.0], [-12.022, 12.022, 0.0], [-0.519, 4.467, 36.884]], "species": ["Rh", "Rh", "Rh", "Rh", "Rh", "Rh", "Rh", "Rh", "Te", "Te", "Te", "Te", "Te", "Te", "Te", "Te", "Zn", "Zn", "Zn", "Zn", "Se", "Se", "Se", "Se", "Se", "Se", "Zn", "Zn", "Zn", "Zn", "Zn", "Zn", "Se", "Se", "Se", "Se", "Se", "Se", "Zn", "Zn", "Zn", "Zn", "Zn", "Zn", "Se", "Se", "Se", "Se", "Se", "Se", "Zn", "Zn", "Zn", "Zn", "Zn", "Zn", "Se", "Se", "Se", "Se", "Se", "Se", "Zn", "Zn", "Zn", "Zn", "Zn", "Zn", "Se", "Se", "Se", "Se", "Se", "Se", "Zn", "Zn", "Zn", "Zn", "Zn", "Zn", "Se", "Se", "Se", "Se", "Se", "Se", "Zn", "Zn", "Zn", "Zn", "Zn", "Zn", "Se", "Se", "Se", "Se", "Se", "Se", "Zn", "Zn", "Zn", "Zn", "Zn", "Zn", "Se", "Se", "Se", "Se", "Se", "Se", "Zn", "Zn", "Zn", "Zn", "Te", "Te", "Te", "Te", "Te", "Te", "Te", "Te", "Rh", "Rh", "Rh", "Rh", "Rh", "Rh", "Rh", "Rh", "Te", "Te", "Te", "Te", "Te", "Te", "Te", "Te", "Rh", "Rh", "Rh", "Rh", "Rh", "Rh", "Rh", "Rh", "Te", "Te", "Te", "Te", "Te", "Te", "Te", "Te"], "cartesian_positions_angstrom": [[0.242, 5.612, -13.881], [-8.999, 15.121, -13.476], [-7.964, 10.374, -13.705], [-5.853, 12.194, -13.493], [-10.856, 13.042, -13.516], [-5.268, 7.337, -13.457], [-2.126, 4.002, -13.471], [-2.786, 8.774, -13.346], [0.496, 3.43, -12.424], [-8.37, 12.685, -12.398], [-2.928, 6.317, -12.308], [-5.21, 9.77, -12.396], [-3.441, 2.688, -11.516], [-11.938, 12.098, -11.295], [-8.559, 9.278, -11.398], [-5.809, 5.984, -11.359], [2.301, 5.748, -9.81], [-6.125, 9.918, -9.791], [-10.285, 10.302, -9.763], [-1.93, 6.111, -9.75], [-2.003, 8.116, -8.531], [-6.144, 12.035, -8.568], [-1.88, 3.982, -8.586], [-6.008, 7.925, -8.537], [2.021, 3.828, -8.474], [-10.028, 12.208, -8.423], [0.011, 8.019, -7.15], [0.092, 4.04, -7.051], [-8.027, 8.003, -7.165], [-12.032, 12.022, -7.067], [-4.014, 8.018, -7.108], [-8.09, 11.985, -7.022], [-8.022, 9.966, -5.664], [-8.008, 14.014, -5.634], [-3.999, 6.0, -5.688], [-4.014, 10.029, -5.685], [-0.01, 2.023, -5.644], [0.008, 6.049, -5.672], [-2.004, 10.018, -4.25], [-6.011, 10.018, -4.25], [2.004, 6.011, -4.25], [-2.004, 6.011, -4.25], [-6.011, 14.025, -4.25], [2.004, 2.004, -4.25], [-6.011, 8.014, -2.834], [-6.011, 12.022, -2.834], [-2.004, 4.007, -2.834], [-2.004, 8.014, -2.834], [-10.018, 12.022, -2.834], [2.004, 4.007, -2.834], [0.0, 8.014, -1.417], [-4.007, 8.014, -1.417], [4.007, 4.007, -1.417], [0.0, 4.007, -1.417], [-4.007, 12.022, -1.417], [-8.014, 12.022, -1.417], [-4.007, 6.011, 0.0], [-4.007, 10.018, 0.0], [0.0, 2.004, 0.0], [0.0, 6.011, 0.0], [-8.014, 10.018, 0.0], [-8.014, 14.025, 0.0], [2.004, 6.011, 1.417], [-2.004, 6.011, 1.417], [-6.011, 14.025, 1.417], [2.004, 2.004, 1.417], [-2.004, 10.018, 1.417], [-6.011, 10.018, 1.417], [-2.004, 4.007, 2.834], [-2.004, 8.014, 2.834], [-10.018, 12.022, 2.834], [2.004, 4.007, 2.834], [-6.011, 8.014, 2.834], [-6.011, 12.022, 2.834], [4.007, 4.007, 4.25], [0.0, 4.007, 4.25], [-4.007, 12.022, 4.25], [-8.014, 12.022, 4.25], [0.0, 8.014, 4.25], [-4.007, 8.014, 4.25], [-0.02, 2.008, 5.655], [-0.014, 6.012, 5.668], [-7.989, 10.014, 5.647], [-8.036, 14.027, 5.647], [-4.002, 6.01, 5.669], [-3.989, 10.013, 5.659], [-10.015, 10.018, 7.037], [1.979, 1.999, 7.09], [-5.987, 10.019, 7.098], [-2.014, 2.012, 7.101], [-6.004, 6.003, 7.109], [-2.008, 6.014, 7.121], [-5.996, 12.051, 8.453], [-10.033, 11.992, 8.45], [1.966, 4.012, 8.481], [-5.977, 8.007, 8.495], [-2.053, 4.012, 8.538], [-1.971, 8.009, 8.55], [-8.013, 12.027, 9.873], [-7.989, 8.108, 9.922], [-8.048, 15.925, 9.91], [-0.044, 4.031, 9.943], [-3.975, 7.991, 9.97], [-4.011, 3.999, 10.063], [0.307, 1.958, 11.13], [-4.305, 10.062, 11.168], [-7.83, 10.086, 11.352], [-8.203, 13.964, 11.367], [-4.103, 6.04, 11.482], [0.099, 5.963, 11.47], [-10.016, 10.04, 12.162], [-1.998, 5.997, 12.523], [-3.524, 10.443, 13.295], [-0.525, 1.594, 13.236], [-2.484, 2.827, 14.301], [-11.293, 11.583, 14.281], [-1.507, 9.244, 14.312], [-4.682, 12.526, 14.337], [-1.966, 6.051, 15.42], [-7.986, 12.065, 15.416], [1.066, 3.089, 15.394], [-5.051, 8.91, 15.436], [0.61, 5.553, 16.415], [-4.508, 6.433, 16.415], [-8.451, 14.582, 16.407], [-7.491, 9.49, 16.485], [-1.409, 3.618, 16.592], [-5.646, 11.574, 16.612], [-10.396, 12.593, 16.557], [-2.606, 8.485, 16.602], [-7.128, 6.931, 17.61], [-9.96, 10.093, 17.605], [-0.917, 1.098, 17.557], [-3.952, 4.055, 17.681], [-6.584, 10.456, 18.851], [-9.405, 13.696, 18.787], [-0.297, 4.609, 18.793], [-3.682, 7.381, 18.836], [-7.043, 13.195, 19.883], [2.136, 4.122, 19.852], [-1.102, 6.916, 19.862], [-4.242, 9.94, 19.998], [-8.902, 11.025, 19.995], [0.094, 2.155, 19.93], [-3.298, 5.086, 20.162], [-6.107, 7.78, 19.904], [-8.579, 8.494, 21.078], [-11.375, 11.717, 20.976], [-2.415, 2.594, 21.03], [-5.792, 5.292, 21.003], [-7.994, 12.282, 22.193], [1.047, 3.06, 22.255], [-1.834, 6.034, 22.245], [-5.115, 8.65, 22.224]]}, "structure_relaxed_in_r2scan": {"lattice_angstrom": [[4.007, 4.007, 0.0], [-12.022, 12.022, 0.0], [-0.739, 4.696, 36.901]], "species": ["Rh", "Rh", "Rh", "Rh", "Rh", "Rh", "Rh", "Rh", "Te", "Te", "Te", "Te", "Te", "Te", "Te", "Te", "Zn", "Zn", "Zn", "Zn", "Se", "Se", "Se", "Se", "Se", "Se", "Zn", "Zn", "Zn", "Zn", "Zn", "Zn", "Se", "Se", "Se", "Se", "Se", "Se", "Zn", "Zn", "Zn", "Zn", "Zn", "Zn", "Se", "Se", "Se", "Se", "Se", "Se", "Zn", "Zn", "Zn", "Zn", "Zn", "Zn", "Se", "Se", "Se", "Se", "Se", "Se", "Zn", "Zn", "Zn", "Zn", "Zn", "Zn", "Se", "Se", "Se", "Se", "Se", "Se", "Zn", "Zn", "Zn", "Zn", "Zn", "Zn", "Se", "Se", "Se", "Se", "Se", "Se", "Zn", "Zn", "Zn", "Zn", "Zn", "Zn", "Se", "Se", "Se", "Se", "Se", "Se", "Zn", "Zn", "Zn", "Zn", "Zn", "Zn", "Se", "Se", "Se", "Se", "Se", "Se", "Zn", "Zn", "Zn", "Zn", "Te", "Te", "Te", "Te", "Te", "Te", "Te", "Te", "Rh", "Rh", "Rh", "Rh", "Rh", "Rh", "Rh", "Rh", "Te", "Te", "Te", "Te", "Te", "Te", "Te", "Te", "Rh", "Rh", "Rh", "Rh", "Rh", "Rh", "Rh", "Rh", "Te", "Te", "Te", "Te", "Te", "Te", "Te", "Te"], "cartesian_positions_angstrom": [[0.29, 5.56, -13.95], [-9.227, 15.273, -13.488], [-8.324, 10.586, -13.851], [-5.848, 12.114, -13.378], [-10.767, 12.936, -13.529], [-5.338, 7.407, -13.345], [-2.154, 4.004, -13.472], [-2.703, 8.775, -13.404], [0.37, 3.461, -12.374], [-8.4, 12.705, -12.327], [-2.919, 6.289, -12.308], [-5.098, 9.759, -12.262], [-3.424, 2.6, -11.541], [-11.991, 12.107, -11.345], [-8.569, 9.466, -11.469], [-5.746, 5.896, -11.319], [2.311, 5.786, -9.735], [-6.138, 9.931, -9.702], [-10.288, 10.284, -9.688], [-1.855, 6.104, -9.777], [-2.007, 8.093, -8.527], [-6.142, 12.05, -8.546], [-1.877, 3.994, -8.581], [-6.028, 7.898, -8.538], [2.027, 3.82, -8.479], [-10.043, 12.243, -8.435], [0.008, 8.022, -7.142], [0.107, 4.039, -7.036], [-8.021, 8.004, -7.126], [-12.036, 12.033, -7.057], [-4.025, 8.005, -7.109], [-8.125, 12.0, -7.005], [-8.021, 9.977, -5.668], [-8.006, 14.025, -5.638], [-4.002, 6.0, -5.691], [-4.016, 10.017, -5.693], [-0.011, 2.026, -5.643], [0.008, 6.051, -5.677], [-2.004, 10.018, -4.25], [-6.011, 10.018, -4.25], [2.004, 6.011, -4.25], [-2.004, 6.011, -4.25], [-6.011, 14.025, -4.25], [2.004, 2.004, -4.25], [-6.011, 8.014, -2.834], [-6.011, 12.022, -2.834], [-2.004, 4.007, -2.834], [-2.004, 8.014, -2.834], [-10.018, 12.022, -2.834], [2.004, 4.007, -2.834], [0.0, 8.014, -1.417], [-4.007, 8.014, -1.417], [4.007, 4.007, -1.417], [0.0, 4.007, -1.417], [-4.007, 12.022, -1.417], [-8.014, 12.022, -1.417], [-4.007, 6.011, 0.0], [-4.007, 10.018, 0.0], [0.0, 2.004, 0.0], [0.0, 6.011, 0.0], [-8.014, 10.018, 0.0], [-8.014, 14.025, 0.0], [2.004, 6.011, 1.417], [-2.004, 6.011, 1.417], [-6.011, 14.025, 1.417], [2.004, 2.004, 1.417], [-2.004, 10.018, 1.417], [-6.011, 10.018, 1.417], [-2.004, 4.007, 2.834], [-2.004, 8.014, 2.834], [-10.018, 12.022, 2.834], [2.004, 4.007, 2.834], [-6.011, 8.014, 2.834], [-6.011, 12.022, 2.834], [4.007, 4.007, 4.25], [0.0, 4.007, 4.25], [-4.007, 12.022, 4.25], [-8.014, 12.022, 4.25], [0.0, 8.014, 4.25], [-4.007, 8.014, 4.25], [-0.01, 2.006, 5.662], [-0.0, 6.014, 5.671], [-7.983, 10.017, 5.654], [-8.027, 14.024, 5.654], [-3.991, 6.008, 5.671], [-3.983, 10.013, 5.663], [-10.007, 10.009, 7.034], [1.99, 1.995, 7.086], [-5.979, 10.023, 7.093], [-2.003, 2.018, 7.096], [-5.994, 5.993, 7.095], [-1.994, 6.01, 7.105], [-5.968, 12.05, 8.474], [-10.024, 11.985, 8.459], [1.972, 4.013, 8.474], [-5.971, 8.002, 8.478], [-2.01, 4.019, 8.543], [-1.961, 8.001, 8.542], [-7.998, 12.002, 9.853], [-7.944, 8.108, 9.931], [-8.053, 15.952, 9.886], [-0.006, 4.028, 9.959], [-3.979, 8.007, 9.931], [-3.986, 3.99, 10.008], [0.27, 1.949, 11.177], [-4.232, 10.054, 11.176], [-7.77, 10.08, 11.389], [-8.245, 13.972, 11.346], [-4.134, 6.04, 11.439], [0.206, 5.991, 11.475], [-10.015, 10.034, 11.794], [-1.97, 6.041, 12.242], [-3.851, 10.241, 13.449], [-0.465, 1.544, 13.322], [-2.35, 2.917, 14.469], [-11.418, 11.436, 14.422], [-1.511, 9.209, 14.3], [-4.787, 12.45, 14.513], [-1.895, 6.362, 15.234], [-8.116, 11.954, 15.532], [0.928, 3.128, 15.405], [-5.077, 8.699, 15.414], [0.413, 5.643, 16.394], [-4.282, 6.27, 16.328], [-8.795, 14.591, 16.524], [-7.354, 9.355, 16.489], [-1.232, 3.324, 16.877], [-5.864, 11.795, 16.888], [-10.471, 12.308, 16.715], [-2.735, 8.802, 16.618], [-7.332, 7.028, 17.73], [-10.284, 10.073, 17.962], [-1.13, 0.908, 17.641], [-3.723, 4.138, 17.717], [-6.765, 10.41, 18.894], [-9.753, 13.691, 18.857], [-0.304, 4.784, 18.813], [-3.662, 7.447, 18.674], [-7.595, 13.668, 20.225], [1.966, 4.076, 20.193], [-1.169, 7.088, 19.766], [-4.471, 10.371, 20.148], [-9.0, 11.078, 20.06], [-0.259, 2.299, 19.72], [-3.485, 5.321, 20.21], [-5.968, 7.837, 19.807], [-8.877, 8.7, 21.246], [-11.526, 12.046, 21.125], [-2.667, 2.805, 21.041], [-5.992, 5.454, 20.982], [-8.264, 12.34, 22.329], [0.547, 3.209, 22.268], [-2.015, 6.302, 22.194], [-5.297, 8.848, 22.183]]}}, {"contact_face": "(10-11)", "contact_strains_percent": [5.0, -5.2], "area_angstrom2": 80.3, "formula": "Rh26Se35Te30Zn35", "electron_barrier_eV": 1.9, "hole_barrier_eV": 0.39, "interface_energy_J_per_m2": 0.76, "k_mesh": [4, 4, 1], "largest_force_eV_per_angstrom": 0.11, "relaxation_settled": true, "thickest_mixed_layer_angstrom": 0.0, "contact_atoms": 56, "contact_atoms_over_3.6_angstrom_from_the_semiconductors": 43, "structure_from_the_learned_potential": {"lattice_angstrom": [[4.007, 8.015, 0.0], [-8.015, 4.007, 0.0], [3.584, 2.288, 35.616]], "species": ["Te", "Te", "Te", "Rh", "Rh", "Rh", "Rh", "Rh", "Rh", "Rh", "Rh", "Te", "Te", "Te", "Te", "Te", "Te", "Zn", "Zn", "Se", "Se", "Se", "Se", "Se", "Zn", "Zn", "Zn", "Zn", "Zn", "Se", "Se", "Se", "Se", "Se", "Zn", "Zn", "Zn", "Zn", "Zn", "Se", "Se", "Se", "Se", "Se", "Zn", "Zn", "Zn", "Zn", "Zn", "Se", "Se", "Se", "Se", "Se", "Zn", "Zn", "Zn", "Zn", "Zn", "Se", "Se", "Se", "Se", "Se", "Zn", "Zn", "Zn", "Zn", "Zn", "Se", "Se", "Se", "Se", "Se", "Zn", "Zn", "Zn", "Zn", "Zn", "Se", "Se", "Se", "Se", "Se", "Zn", "Zn", "Zn", "Te", "Rh", "Te", "Te", "Te", "Te", "Te", "Rh", "Rh", "Rh", "Rh", "Rh", "Rh", "Rh", "Rh", "Te", "Te", "Te", "Te", "Te", "Te", "Rh", "Rh", "Rh", "Te", "Te", "Te", "Rh", "Rh", "Rh", "Te", "Te", "Te", "Rh", "Rh", "Rh", "Te", "Te", "Te"], "cartesian_positions_angstrom": [[2.771, 5.853, -14.714], [-5.297, 3.108, -14.592], [-1.07, 4.312, -14.424], [1.465, 3.462, -14.39], [-2.707, 8.87, -14.43], [-3.345, 4.227, -13.137], [-1.607, 6.529, -13.261], [2.035, 8.017, -13.253], [-6.115, 5.119, -12.984], [-5.198, 9.407, -12.231], [-1.452, 10.695, -11.905], [-2.887, 2.011, -11.806], [1.331, 3.357, -11.651], [-2.765, 8.421, -11.813], [0.472, 6.57, -11.648], [-3.947, 11.726, -11.5], [-4.425, 4.978, -10.964], [-1.872, 10.068, -9.34], [-2.048, 2.033, -9.164], [2.017, 7.836, -8.512], [1.998, 4.056, -8.659], [-2.007, 4.232, -8.511], [-1.971, 7.872, -8.53], [-6.037, 4.179, -8.354], [-4.071, 7.989, -7.238], [0.097, 4.013, -7.203], [0.008, 7.976, -7.082], [-3.964, 4.039, -7.021], [3.938, 8.007, -6.99], [0.006, 10.005, -5.657], [-4.005, 6.058, -5.648], [-4.013, 9.962, -5.666], [-0.009, 2.044, -5.657], [0.004, 5.975, -5.658], [2.004, 6.011, -4.25], [-2.004, 2.004, -4.25], [-2.004, 6.011, -4.25], [-2.004, 10.018, -4.25], [-6.011, 6.011, -4.25], [2.004, 8.014, -2.834], [-2.004, 4.007, -2.834], [-2.004, 8.014, -2.834], [-6.011, 4.007, -2.834], [-6.011, 8.014, -2.834], [-4.007, 8.014, -1.417], [0.0, 0.0, -1.417], [0.0, 4.007, -1.417], [0.0, 8.014, -1.417], [-4.007, 4.007, -1.417], [-4.007, 10.018, 0.0], [0.0, 2.004, 0.0], [0.0, 6.011, 0.0], [0.0, 10.018, 0.0], [-4.007, 6.011, 0.0], [-2.004, 6.011, 1.417], [-2.004, 10.018, 1.417], [-6.011, 6.011, 1.417], [2.004, 6.011, 1.417], [-2.004, 2.004, 1.417], [-2.004, 8.014, 2.834], [-6.011, 4.007, 2.834], [-6.011, 8.014, 2.834], [2.004, 8.014, 2.834], [-2.004, 4.007, 2.834], [0.0, 4.007, 4.25], [0.0, 8.014, 4.25], [-4.007, 4.007, 4.25], [-4.007, 8.014, 4.25], [0.0, 0.0, 4.25], [-0.025, 6.015, 5.663], [-0.005, 10.011, 5.666], [-4.03, 6.017, 5.646], [-3.939, 10.011, 5.67], [-0.025, 2.003, 5.663], [2.036, 5.962, 7.001], [-2.059, 6.064, 7.116], [-2.019, 2.12, 7.092], [-6.04, 5.977, 7.088], [-1.941, 9.977, 7.202], [2.003, 8.009, 8.456], [-2.223, 4.068, 8.523], [-5.874, 4.014, 8.525], [-5.883, 8.015, 8.459], [-2.041, 7.971, 8.64], [-0.018, 4.362, 9.317], [0.003, 7.353, 9.751], [-3.924, 11.764, 9.619], [-4.955, 8.797, 11.567], [0.459, 5.783, 11.76], [-0.974, 10.106, 11.648], [-0.864, 3.396, 11.727], [-5.946, 5.207, 12.172], [-2.039, 6.546, 12.138], [1.988, 7.868, 12.214], [-3.545, 11.062, 12.012], [-3.432, 4.334, 12.091], [1.315, 3.497, 13.319], [-2.698, 8.797, 13.337], [-2.921, 2.009, 13.424], [-5.977, 5.191, 14.874], [-2.017, 6.512, 14.83], [2.018, 7.866, 14.888], [0.532, 5.619, 14.64], [-0.577, 8.828, 15.111], [-0.52, 2.16, 15.101], [-4.552, 7.541, 15.016], [-3.453, 10.909, 14.766], [-3.477, 4.235, 14.717], [-1.174, 4.367, 16.388], [2.671, 5.647, 16.383], [-5.341, 2.941, 16.467], [1.983, 7.82, 17.762], [-6.018, 5.262, 17.599], [-1.98, 6.548, 17.676], [-0.516, 2.153, 17.974], [-4.556, 7.524, 17.964], [-0.515, 8.798, 18.074], [-3.076, 3.04, 18.154], [0.93, 4.454, 18.083], [-3.054, 9.725, 18.208], [0.327, 6.486, 19.58], [0.092, -0.154, 19.466], [-3.762, 5.268, 19.368], [-0.524, 2.146, 20.714], [-4.513, 7.436, 20.757], [-0.447, 8.769, 20.839]]}, "structure_relaxed_in_r2scan": {"lattice_angstrom": [[4.007, 8.015, 0.0], [-8.015, 4.007, 0.0], [3.551, 2.441, 35.507]], "species": ["Te", "Te", "Te", "Rh", "Rh", "Rh", "Rh", "Rh", "Rh", "Rh", "Rh", "Te", "Te", "Te", "Te", "Te", "Te", "Zn", "Zn", "Se", "Se", "Se", "Se", "Se", "Zn", "Zn", "Zn", "Zn", "Zn", "Se", "Se", "Se", "Se", "Se", "Zn", "Zn", "Zn", "Zn", "Zn", "Se", "Se", "Se", "Se", "Se", "Zn", "Zn", "Zn", "Zn", "Zn", "Se", "Se", "Se", "Se", "Se", "Zn", "Zn", "Zn", "Zn", "Zn", "Se", "Se", "Se", "Se", "Se", "Zn", "Zn", "Zn", "Zn", "Zn", "Se", "Se", "Se", "Se", "Se", "Zn", "Zn", "Zn", "Zn", "Zn", "Se", "Se", "Se", "Se", "Se", "Zn", "Zn", "Zn", "Te", "Rh", "Te", "Te", "Te", "Te", "Te", "Rh", "Rh", "Rh", "Rh", "Rh", "Rh", "Rh", "Rh", "Te", "Te", "Te", "Te", "Te", "Te", "Rh", "Rh", "Rh", "Te", "Te", "Te", "Rh", "Rh", "Rh", "Te", "Te", "Te", "Rh", "Rh", "Rh", "Te", "Te", "Te"], "cartesian_positions_angstrom": [[2.769, 5.803, -14.663], [-5.284, 3.024, -14.544], [-1.04, 4.133, -14.213], [1.672, 3.406, -14.354], [-2.724, 8.723, -14.541], [-3.389, 4.255, -13.071], [-1.495, 6.474, -13.284], [2.022, 7.958, -13.19], [-6.241, 4.981, -12.992], [-5.2, 9.349, -12.175], [-1.36, 10.666, -11.821], [-2.854, 1.99, -11.767], [1.346, 3.251, -11.625], [-2.697, 8.421, -11.883], [0.484, 6.508, -11.588], [-3.938, 11.611, -11.469], [-4.441, 5.049, -10.916], [-1.826, 10.067, -9.287], [-2.063, 2.024, -9.106], [2.001, 7.828, -8.484], [2.011, 4.134, -8.699], [-2.013, 4.242, -8.534], [-1.963, 7.868, -8.527], [-6.044, 4.185, -8.335], [-4.054, 7.989, -7.227], [0.1, 4.03, -7.203], [-0.012, 7.981, -7.05], [-3.948, 4.053, -7.005], [3.921, 8.015, -6.962], [0.004, 10.015, -5.661], [-4.008, 6.07, -5.649], [-4.016, 9.962, -5.674], [-0.005, 2.062, -5.671], [0.01, 5.974, -5.659], [2.004, 6.011, -4.25], [-2.004, 2.004, -4.25], [-2.004, 6.011, -4.25], [-2.004, 10.018, -4.25], [-6.011, 6.011, -4.25], [2.004, 8.014, -2.834], [-2.004, 4.007, -2.834], [-2.004, 8.014, -2.834], [-6.011, 4.007, -2.834], [-6.011, 8.014, -2.834], [-4.007, 8.014, -1.417], [0.0, 0.0, -1.417], [0.0, 4.007, -1.417], [0.0, 8.014, -1.417], [-4.007, 4.007, -1.417], [-4.007, 10.018, 0.0], [0.0, 2.004, 0.0], [0.0, 6.011, 0.0], [0.0, 10.018, 0.0], [-4.007, 6.011, 0.0], [-2.004, 6.011, 1.417], [-2.004, 10.018, 1.417], [-6.011, 6.011, 1.417], [2.004, 6.011, 1.417], [-2.004, 2.004, 1.417], [-2.004, 8.014, 2.834], [-6.011, 4.007, 2.834], [-6.011, 8.014, 2.834], [2.004, 8.014, 2.834], [-2.004, 4.007, 2.834], [0.0, 4.007, 4.25], [0.0, 8.014, 4.25], [-4.007, 4.007, 4.25], [-4.007, 8.014, 4.25], [0.0, 0.0, 4.25], [-0.022, 6.014, 5.667], [0.001, 10.011, 5.665], [-4.037, 6.014, 5.653], [-3.931, 10.009, 5.668], [-0.007, 2.002, 5.661], [2.045, 5.938, 6.981], [-2.06, 6.05, 7.095], [-2.002, 2.144, 7.059], [-6.041, 5.943, 7.098], [-1.936, 9.97, 7.182], [2.048, 8.011, 8.42], [-2.223, 4.065, 8.517], [-5.869, 3.984, 8.554], [-5.903, 7.993, 8.465], [-2.05, 7.973, 8.63], [-0.026, 4.405, 9.317], [0.039, 7.366, 9.619], [-3.922, 11.72, 9.664], [-5.026, 8.905, 11.566], [0.43, 5.888, 11.697], [-1.026, 10.276, 11.638], [-0.861, 3.494, 11.748], [-5.944, 5.299, 12.097], [-2.063, 6.68, 12.016], [1.956, 7.982, 12.136], [-3.576, 11.144, 12.164], [-3.394, 4.456, 12.256], [1.301, 3.557, 13.339], [-2.617, 8.88, 13.397], [-3.104, 2.026, 13.436], [-5.936, 5.225, 14.838], [-2.135, 6.516, 14.73], [2.049, 7.934, 14.756], [0.493, 5.713, 14.557], [-0.614, 8.823, 15.126], [-0.496, 2.186, 15.093], [-4.564, 7.602, 14.987], [-3.471, 10.907, 14.843], [-3.46, 4.187, 14.819], [-1.107, 4.455, 16.297], [2.523, 5.685, 16.275], [-5.397, 2.948, 16.519], [1.965, 7.838, 17.739], [-6.006, 5.341, 17.507], [-2.043, 6.568, 17.596], [-0.517, 2.152, 17.869], [-4.532, 7.584, 17.784], [-0.544, 8.763, 18.078], [-3.108, 3.019, 18.176], [0.916, 4.504, 18.028], [-3.052, 9.776, 18.29], [0.452, 6.543, 19.603], [-0.098, -0.159, 19.512], [-3.802, 5.35, 19.293], [-0.516, 2.268, 20.607], [-4.578, 7.518, 20.668], [-0.393, 8.81, 20.811]]}}], "notes_on_the_results": {"notes": ["the search could add or remove atoms at the chemical potentials given, as if from a reservoir, and the interface energy includes what that gained; had the two crystals been their only source, with pure elements left over, the same cells would give 0.92 J/m², or less if those elements reacted in turn", "the calculated gap is 0.2 to 0.4 eV narrower than the measured one"]}, "run_times": ["structure search with the learned potential PET-MAD, 4 runs (106 to 154 atoms): 427 to 696 s each on 16 vCPUs (AMD EPYC, Intel Xeon).", "r²SCAN relaxation in our DFT code, 4 runs (106 to 154 atoms): 131 to 1,955 s each on 16 vCPUs (AMD EPYC, Intel Xeon).", "r²SCAN single point in our DFT code (153 atoms): 291 s on 60 vCPUs (AMD EPYC).", "r²SCAN single point in our DFT code, 2 runs (106 to 126 atoms): 178 to 353 s each on 16 vCPUs (AMD EPYC).", "r²SCAN single point in our DFT code (154 atoms): 226 s on 60 vCPUs (AMD EPYC)."]}